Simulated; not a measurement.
{"formula": "AgPb5Br12", "space_group": "C2/m", "property": "electric field gradients and quadrupole couplings", "method": {"name": "r²SCAN+rVV10", "program": "dft", "known_error": "In our tests on 74 crystals, none a known magnet or with a U, 83 quadrupole couplings lay typically 10% from the measured ones, but small ones can be far off, and in four salts with nearly degenerate d orbitals Fe's Mössbauer splittings were mostly 1.6 to 3 times too large."}, "notes": ["The gradients are for atoms at rest. Vzz is the tensor's principal value of largest size. A coupling is the size of eQVzz/h, for the isotope's tabulated quadrupole moment Q (Stone, IAEA, INDC(NDS)-0833, 2021). A site's number counts its element's sites in the structure's order.", "Spin–orbit coupling is left out, which can move the gradients at and beside Pb. In our tests it moved some heavy elements' by next to nothing, and Bi's in Bi₂Se₃ by over half.", "We haven't compared a gradient at Pb1, Pb2 and Pb3 with measurement, so the known error doesn't cover it.", "The gradients are those of the magnetic state, whose order, uneven filling of the orbitals or slight distortion can give a site a gradient or an asymmetry that the structure's symmetry forbids. Where it makes a site's atoms differ, the largest is given. An NQR line leaves out the hyperfine field of that order, which would split it.", "The remaining notes are on the crystal's structure and ground state.", "Without a U, the gap in r²SCAN+rVV10 of a compound with moments on an open d shell can be several times too narrow.", "r²SCAN+rVV10 can choose the wrong magnetic order, or give one to a crystal that really has none."], "caution": "Some of these results are doubtful; see the notes after them.", "structure": {"cell": {"a": 7.582, "b": 12.984, "c": 12.769, "beta": 103.51}, "sites": [["Ag", "2a", 0, 0, 0], ["Pb", "2d", 0, 0.5, 0.5], ["Pb", "4g", 0, 0.3398, 0], ["Pb", "4h", 0, 0.1667, 0.5], ["Br", "4i", 0.1158, 0, 0.3654], ["Br", "4i", 0.2902, 0, 0.8637], ["Br", "8j", 0.1957, 0.1437, 0.121], ["Br", "8j", 0.1136, 0.3324, 0.3618]], "relaxed_in": "r²SCAN+rVV10", "starting_structure": "a calculated one from the Alexandria database"}, "values": {"sites": {"Ag": {"Vzz_1e21_V_per_m2": -6.64, "asymmetry": 0.06}, "Pb1": {"Vzz_1e21_V_per_m2": 5.16, "asymmetry": 0.96}, "Pb2": {"Vzz_1e21_V_per_m2": 9.4, "asymmetry": 0.85}, "Pb3": {"Vzz_1e21_V_per_m2": 5.08, "asymmetry": 0.25}, "Br1": {"Vzz_1e21_V_per_m2": -1.47, "asymmetry": 0.25, "Vzz_axis": "at 54° to its shortest bond (to Pb)", "isotope": "79Br", "quadrupole_coupling_size_MHz": 10.9, "highest_NQR_line_MHz": 5.52}, "Br2": {"Vzz_1e21_V_per_m2": -12.6, "asymmetry": 0.05, "Vzz_axis": "towards a neighbouring Ag", "isotope": "79Br", "quadrupole_coupling_size_MHz": 93.8, "highest_NQR_line_MHz": 46.9}, "Br3": {"Vzz_1e21_V_per_m2": 21.3, "asymmetry": 0.3, "Vzz_axis": "towards a neighbouring Ag", "isotope": "79Br", "quadrupole_coupling_size_MHz": 159, "highest_NQR_line_MHz": 80.7}, "Br4": {"Vzz_1e21_V_per_m2": -0.99, "asymmetry": 0.25, "Vzz_axis": "at 23° to its shortest bond (to Pb)", "isotope": "79Br", "quadrupole_coupling_size_MHz": 7.35, "highest_NQR_line_MHz": 3.71}}}, "ground_state": {"method": "r²SCAN+rVV10", "program": "dft", "energy_above_hull_meV_per_atom": 51, "magnetic_order": "antiferromagnetic", "kind_of_order_is_decided_in_this_method": false}, "notes_on_the_results": {"notes": ["By Löwdin's projections, Br1's p orbital along the axis of Vzz holds 1.80 electrons, and the two across it 1.78 each on average; Br2's p orbital along the axis of Vzz holds 1.91 electrons, and the two across it 1.75 each on average; Br3's p orbital along the axis of Vzz holds 1.70 electrons, and the two across it 1.84 each on average. These counts move charge from anions to cations, so they compare only between sites with like neighbours, and to about 0.03 electron. In our tests an imbalance of under 0.2 electron followed the gradient poorly.", "Where the asymmetry is near 1, Vzz's sign and axis say little.", "The remaining notes are on the crystal's structure and ground state.", "The crystal's relaxation moved far from the starting structure.", "The magnetic order is undecided, since the lowest states are too close to rank with confidence. The spins lie 7.5 Å or more apart and hardly couple, so they would be paramagnetic at all but the lowest temperatures.", "The ground state's band edges weren't searched for again with spin–orbit coupling, so its gap with that may be too wide."]}, "run_times": {"this_property": ["r²SCAN+rVV10 single point with electric field gradients (36 atoms, 42 k-points, spin-polarised): 64 s on 16 vCPUs (Intel Xeon).", "r²SCAN+rVV10 single point (36 atoms, 42 k-points, spin-polarised): 46 s on 16 vCPUs (AMD EPYC).", "Together these used 29 vCPU-minutes."]}}